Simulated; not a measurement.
{"formula": "Sc2Cr3Si4", "space_group": "P4_12_12", "property": "electric field gradients and quadrupole couplings", "method": {"name": "r²SCAN", "program": "dft", "known_error": "In our tests on 74 crystals, none a known magnet or with a U, 83 quadrupole couplings lay typically 10% from the measured ones, but small ones can be far off, and in four salts with nearly degenerate d orbitals Fe's Mössbauer splittings were mostly 1.6 to 3 times too large."}, "notes": ["The gradients are for atoms at rest. Vzz is the tensor's principal value of largest size. A coupling is the size of eQVzz/h, for the isotope's tabulated quadrupole moment Q (Stone, IAEA, INDC(NDS)-0833, 2021). A site's number counts its element's sites in the structure's order.", "The gradients are those of the magnetic state, whose order, uneven filling of the orbitals or slight distortion can give a site a gradient or an asymmetry that the structure's symmetry forbids. Where it makes a site's atoms differ, the largest is given. An NQR line leaves out the hyperfine field of that order, which would split it.", "The remaining notes are on the crystal's structure and ground state.", "r²SCAN can give a metal moments that are too large, or that the real one lacks, and can choose the wrong order."], "caution": "Some of these results are doubtful; see the notes after them.", "structure": {"cell": {"a": 6.527, "c": 12.246}, "sites": [["Sc", "8b", 0.0046, 0.3368, 0.2195], ["Cr", "4a", 0.1651, 0.1651, 0], ["Cr", "8b", 0.0006, 0.1746, 0.6189], ["Si", "8b", 0.0294, 0.2841, 0.8106], ["Si", "8b", 0.123, 0.7981, 0.9304]], "relaxed_in": "r²SCAN", "starting_structure": "a calculated one from the Open Quantum Materials Database"}, "values": {"sites": {"Sc": {"Vzz_1e21_V_per_m2": -1.49, "asymmetry": 0.98, "isotope": "45Sc", "quadrupole_coupling_size_MHz": 7.9, "highest_NQR_line_MHz": 1.52}, "Cr1": {"Vzz_1e21_V_per_m2": 1.28, "asymmetry": 0.1, "isotope": "53Cr", "quadrupole_coupling_size_MHz": 4.63, "highest_NQR_line_MHz": 2.32}, "Cr2": {"Vzz_1e21_V_per_m2": -2.18, "asymmetry": 0.36, "isotope": "53Cr", "quadrupole_coupling_size_MHz": 7.91, "highest_NQR_line_MHz": 4.04}, "Si1": {"Vzz_1e21_V_per_m2": 1.19, "asymmetry": 0.76}, "Si2": {"Vzz_1e21_V_per_m2": -1.89, "asymmetry": 0.82}}}, "ground_state": {"method": "r²SCAN", "program": "dft", "energy_above_hull_meV_per_atom": 0, "magnetic_order": "antiferromagnetic"}, "notes_on_the_results": {"notes": ["At Cr1, Cr2, Si1 and Si2, a coarser mesh of k-points may change the gradient by up to a quarter, or by 0.04 × 10²¹ V/m² where it is small.", "Where the asymmetry is near 1, Vzz's sign and axis say little."]}, "run_times": {"this_property": ["r²SCAN single point with electric field gradients, 2 runs (36 atoms, spin-polarised): 2.5 min (100 k-points) and 4.1 min (192 k-points) on 16 vCPUs (AMD EPYC)."]}}